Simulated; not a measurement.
{"formula": "NiTe", "space_group": "P4/nmm", "property": "band gap", "method": {"name": "HSE06, without phonons or spin–orbit coupling", "program": "dft", "known_error": "In our tests HSE06 left no gap in two magnets that are measured to have one of about 1 eV or more."}, "notes": ["The calculation keeps the crystal's symmetry, so it could miss a gap that needs orbitals or charges to order, or atoms to pair."], "caution": "The crystal's structure or ground state is in some doubt; see the notes after the results.", "values": {"band_gap_eV": 0.0, "sizes_of_the_largest_moments_within_atomic_spheres_μB": {"Ni": 0.62}}, "structure": {"origin_choice": 2, "cell": {"a": 3.705, "c": 6.048}, "sites": [["Ni", "2a", 0.75, 0.25, 0], ["Te", "2c", 0.25, 0.25, 0.2788]], "relaxed_in": "r²SCAN+rVV10", "starting_structure": "a calculated one from the Open Quantum Materials Database"}, "ground_state": {"method": "r²SCAN+rVV10", "program": "dft", "energy_above_hull_meV_per_atom": 38, "band_gap_eV": 0.0, "band_gap_with_spin_orbit_eV": 0.0, "magnetic_order": "antiferromagnetic"}, "notes_on_the_results": {"notes": ["The remaining notes are on the crystal's structure and ground state.", "The crystal lies 38 meV per atom above another structure of this formula, one built by analogy with a form of NiSe, in space group R3m.", "Another structure of this formula, one from the Materials Project in space group R-3m, lies 12 meV per atom below the crystal.", "DFT often gives a metal weak moments that the real one lacks, so this one's may not be real.", "The Ni ions lie on a symmetry axis and, by a rough count from the net moment, may have their d level partly filled, and no run started from a Jahn–Teller distortion that alternates from ion to ion. So r²SCAN+rVV10 could have missed a gap that needs such a distortion, or an order of the orbitals or charges."]}, "run_times": {"this_property": ["HSE06 single point with band energies, 2 runs (8 atoms, 150 k-points, bands at 10 k-points, spin-polarised): 74 to 79 s each on 16 vCPUs (Intel Xeon).", "PBEsol+U single point, 2 runs (8 atoms, 16 k-points, spin-polarised): 8 to 9 s each on 4 vCPUs (Intel Xeon).", "PBEsol+U search for the lowest filling of the orbitals (8 atoms, 16 k-points, spin-polarised, light settings): 27 s on 4 vCPUs (Intel Xeon).", "Together these used 44 vCPU-minutes."]}}